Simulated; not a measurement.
{"formula": "(BCl3)(BI2Cl)", "space_group": "Pm", "property": "effective masses", "method": {"name": "r²SCAN+rVV10 without spin–orbit coupling or phonons, as the bare bands' conductivity masses, averaged over each edge's carriers at 300 K", "program": "The DFT code and BoltzTraP2 26.3.1", "known_error": "We have no test on crystals of molecules, whose masses depend strongly on the functional, and whose real carriers often hop as small polarons."}, "notes": ["A carrier's mass is the harmonic mean over directions.", "The distance to the next band is the least at one k-point, among the states within 0.1 eV of the edge.", "Spin–orbit coupling on its heavy atoms can change the masses markedly.", "Values are capped at 50 mₑ. A heavier mass is only rough, and the interpolation's noise can make it far too light.", "Coordinates of k are in the reciprocal axes of the conventional cell.", "The remaining notes are on the crystal's structure and ground state.", "In a crystal of molecules, the gap in r²SCAN+rVV10 was typically 35 to 45% narrower than by G₀W₀ in our tests."], "values": {"electron_mass_mₑ": 2.8, "electron_masses_by_direction_mₑ": {"at 7° from the normal to the ab plane": 1.7, "at 7° from a": 2.7, "along b": 8.7}, "electron_density_of_states_mass_mₑ": 3.2, "effective_density_of_conduction_states_at_300_K_per_cm3": 1.4e+20, "conduction_bottom_at": "zone-boundary point k = (0, 0.5, 0)", "distance_to_the_next_conduction_band_eV": 0.48, "hole_mass_mₑ": 2.7, "hole_masses_by_direction_mₑ": {"at 7° from the normal to the ab plane": 1.2, "at 7° from a": 3.6, "along b": "over 50"}, "hole_density_of_states_mass_mₑ": 7.9, "effective_density_of_valence_states_at_300_K_per_cm3": 5.5e+20, "valence_top_at": "near k = (0.23, 0.33, 0.38)", "distance_to_the_next_valence_band_eV": 0.51}, "structure": {"cell": {"a": 6.439, "b": 6.68, "c": 6.717, "beta": 118.8}, "sites": [["B", "1a", 0, 0, 0], ["B", "1b", 0.3214, 0.5, 0.6887], ["I", "1a", 0.6841, 0, 0.683], ["I", "1a", 0.9671, 0, 0.2992], ["Cl", "1a", 0.2759, 0, 0.0133], ["Cl", "1b", 0.0397, 0.5, 0.665], ["Cl", "1b", 0.3521, 0.5, 0.4445], ["Cl", "1b", 0.571, 0.5, 0.9564]], "relaxed_in": "r²SCAN+rVV10", "starting_structure": "a calculated one from the Open Quantum Materials Database"}, "ground_state": {"method": "r²SCAN+rVV10", "program": "dft", "energy_above_hull_meV_per_atom": 24, "magnetic_order": "none"}, "notes_on_the_results": {"notes": ["Holes, whose edge lies at a point near k = (0.23, 0.33, 0.38): 1.18 mₑ at 7° from the normal to the ab plane, 3.59 at 7° from a and 1200 along b, with a harmonic mean of 2.66. Their density-of-states mass, with all bands and valleys, is 7.88 mₑ. At the edge's own wavevector, the next band lies 0.85 eV lower. Among the states within 0.1 eV of the edge, that vertical distance falls to about 0.51 eV."]}, "run_times": {"this_property": ["r²SCAN+rVV10 single point with band energies, 5 runs (8 atoms, 36 k-points): from 10 s (bands at 69 k-points) to 13 s (bands at 320 k-points) on 16 vCPUs, summing to 59 s.", "r²SCAN+rVV10 single point with band energies (8 atoms, 36 k-points, bands at 1 k-point): 16 s on 4 vCPUs (Intel Xeon).", "BoltzTraP2, band interpolation and Boltzmann transport (8 atoms, 2 bands, 583 irreducible k-points): 5 s on 4 vCPUs (AMD EPYC).", "Together these used 17 vCPU-minutes."]}}